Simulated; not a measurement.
{"formula": "ZnTe", "space_group": "F-43m", "property": "the electronic and static permittivities, Born charges and optical vibrations at Γ", "method": {"name": "the dielectric response, starting from the crystal as relaxed in r²SCAN+rVV10", "program": "our DFT code", "run_in": "r²SCAN+rVV10", "as_run": ["Our DFT code calculated the response to a field by perturbation theory in r²SCAN, and the vibrations at Γ from displacements in r²SCAN+rVV10, for the relaxed crystal."], "by_quantity": ["birefringence: r²SCAN, of the electrons alone, at long wavelengths; in size", "electronic permittivity: r²SCAN", "refractive index: r²SCAN, of the electrons alone, at long wavelengths"], "in_general": "Perturbation theory gives the electronic permittivity and, except in most magnets, the Born charges. Where it can't take the ground state's functional, another stands in. Harmonic vibrations give the ions' part. Against measurements, r²SCAN's electronic permittivity was typically 5% off (HSE06's 2%), at worst 31% high or 66% low, and the top frequency 3%. Across 120 crystals, r²SCAN's static permittivity was typically 4% off below 20, and 21% above. Our DFT code gives the electrons' response and force constants. A repeat uses VASP. Our own scripts take slopes where runs give only forces or Berry phases, impose symmetry and sum rules, find the modes, and apply Gonze and Lee's formulas."}, "notes": ["Our DFT code calculated the response to a field by perturbation theory in r²SCAN, and the vibrations at Γ from displacements in r²SCAN+rVV10, for the relaxed crystal."], "values": {"electronic_permittivity": "7.83 (in r²SCAN)", "static_permittivity": 10.3, "refractive_index": "2.798 (in r²SCAN)", "birefringence": "0 (in r²SCAN)", "lowest_optical_vibration_at_Γ_in_cm⁻¹": 181, "highest_vibration_at_Γ_without_the_longitudinal_shift_in_cm⁻¹": 181, "highest_vibration_at_Γ_with_the_longitudinal_shift_in_cm⁻¹": 207}, "structure": {"cell": {"a": 6.082}, "sites": [["Zn", "4a", 0, 0, 0], ["Te", "4c", 0.25, 0.25, 0.25]], "relaxed_in": "r²SCAN+rVV10", "starting_structure": "a measured one from the Crystallography Open Database"}, "notes_on_the_results": {"notes": ["Electronic permittivity ε∞, with the ions held: 7.83. Well below the gap and above the vibrations, the mean gives a refractive index of 2.798.", "Born charges in e, as means over directions: Zn +2.00, Te −2.00.", "Static permittivity, with the ions free and the cell held: 10.3. The ions' part comes from the vibration at 181 cm⁻¹, whose kinetic energy is 66% Zn and 34% Te.", "Optical vibrations at Γ, without the longitudinal shift, in cm⁻¹: 181* (×3). Those marked * are infrared-active. With the field that a long polar wave brings, the highest frequency in any direction is 207 cm⁻¹."]}, "run_times": {"this_calculation": ["Our DFT code, r²SCAN+rVV10 finite-difference Γ-point phonons with their ground state (2 atoms, 7×7×7 k-mesh): 22 s on 4 vCPUs (Intel Xeon).", "Our DFT code, r²SCAN DFPT permittivity and Born charges with their ground state (2 atoms, 7×7×7 k-mesh, 8×8×8 k-mesh for the field's response in a reduced basis, 12×12×12 k-mesh for the sum of the electric susceptibility): 26 s on 4 vCPUs (Intel Xeon).", "Together these used 3.2 vCPU-minutes."]}}